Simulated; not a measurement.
{"material": "amorphous SiO₂/largely crystalline HfO₂ with an oxide layer of 75% Sr and 25% Te", "family": "dipole layers between amorphous silica and largely crystalline hafnia", "design": {"dopant": "Te", "codopant": "Sr", "share": 75}, "added_cations_1e14_per_cm2": {"Sr": 5.44, "Te": 1.81}, "method": "Learned potentials made this structure. NEP89 quenched the two films, and PET-MAD relaxed them, and then, with every mass set to 25 u, melted the middle of the stack at 5000 K, held it at 3200 K for 4.5 ps, cooled it to 1400 K in 9 ps and then to 100 K, and relaxed it. r²SCAN at 500 eV (PAW, Γ point, dipole correction) then relaxed it for up to 12 steps, towards 0.12 eV/Å. Atoms tagged 0 stayed where the potentials put them, and those tagged 2 moved as one body. The undoped stacks' and crystalline oxides' values were calculated beforehand in the DFT code, with the same PAW files. A threshold shift is the vacuum step of a blank, which is the same stack with a layer of HfO₂, less this stack's.", "check_against_measurements": "This method missed its check: for six elements, differences between mean shifts were 0.32 V off, where 0.25 was allowed and predicting no change gives 0.44. That supports a large change's direction, and not its size. The other quantities are unchecked. Measured with Sr alone, in other stacks: the most negative of five caps of unknown dose (Kirsch et al., Applied Physics Letters, 2008), whose shifts were 0.25 to 0.6 V in size (Sivasubramani et al., VLSI Symposium 2007). No measured shift was compared for Te.", "limits": "There is no silicon channel, gate metal or fixed charge, and the layer was put at the interface by hand. The potentials have no explicit long-range electrostatics. PET-MAD's energies favour large dipoles more than r²SCAN's do, so it probably exaggerates differences between layers. The slab's free faces can set its gap. The melt's height is fixed by an assumed volume for each oxide, which the added thickness mostly repeats.", "note": "This is one small glass. Its step scatters from glass to glass by 0.6 to 1.2 V, depending on the layer, so only the mean of many is a prediction. A state's shares are as the DFT code divides it among the atoms, and another division would give other shares.", "zero_of_the_shifts": "The blank only adds HfO₂ to HfO₂, which should shift nothing, yet its vacuum step lies 0.26 ± 0.05 V from that of the stack with no layer, for an unknown cause. So the zero of these shifts is unsure by about that much, and those from the blank were mostly more negative than the measured ones.", "threshold_shift_of_all_cells_V": {"mean": -1.175, "standard_error": 0.09, "cells": 128, "mean_from_the_stack_with_no_layer": -0.911}, "r2SCAN": {"vacuum_step_hafnia_less_silica_eV": -1.29, "slab_gap_eV": 3.759, "highest_filled_state_shares": {"O": 0.8, "Si": 0.02, "Hf": 0.02, "Sr": 0.01, "Te": 0.15}, "lowest_empty_state_shares": {"O": 0.39, "Si": 0.0, "Hf": 0.6, "Sr": 0.0, "Te": 0.0}, "threshold_shift_V": 0.292, "largest_force_left_eV_per_angstrom": 0.079, "dopants": {"Sr": {"effective_coordination_number": 5.45, "oxygen_bond_angstrom": 2.518, "share_of_its_oxygens_on_Si": 0.52, "share_of_its_oxygens_on_Hf": 0.48}, "Te": {"effective_coordination_number": 3.43, "oxygen_bond_angstrom": 1.938, "share_of_its_oxygens_on_Si": 0.0, "share_of_its_oxygens_on_Hf": 0.71}}, "Si_O_Si_bridges": 44, "oxygens_on_one_Si": 9, "O_O_bonds": 0}, "structure_from_the_learned_potentials": {"cell_angstrom": [10.5, 10.5, 30.0], "elements": "O O Si Si Si Si O Si O O O Si O O O O O O O O Si Si Si Si O O O O O O O Si O O O O O O Si O Si O O O Si Si Si Si O O Si Si Si O O O Si O O O O O O Si Si Si O O O O O O Hf O O O Hf O Hf O O Hf Hf O Hf O O O O Hf O Hf Hf O O O O O O O O O O O O O O O O Hf O O Hf Hf O Hf O O O O Hf Hf Hf O Hf Hf Hf Hf O O O O O O Hf O O O O Hf Hf O O Hf Sr O Sr O O O Sr Sr O Te O Sr Sr O O O Te O", "tags": "010000111110011101010010010000100010011011011011111011111011000100110000112111222221222122211122112221212111111212222112121212211211222112112121111111111111111111", "positions_angstrom": [[1.488, 1.186, 7.269], [3.879, 1.275, 10.528], [5.208, 3.607, 6.613], [2.001, 6.512, 8.834], [0.108, 1.765, 7.964], [2.524, 10.424, 7.043], [0.355, 3.355, 11.389], [8.035, 0.606, 12.356], [3.51, 3.485, 11.974], [3.883, 1.246, 13.263], [6.434, 1.774, 16.566], [10.142, 4.735, 8.264], [2.964, 9.984, 8.562], [9.962, 7.969, 10.792], [5.166, 9.424, 10.086], [8.654, 9.483, 12.479], [0.076, 7.246, 5.47], [8.304, 6.956, 12.769], [6.92, 10.474, 6.482], [4.653, 3.273, 17.749], [5.449, 0.636, 6.816], [6.545, 5.991, 6.755], [4.468, 4.832, 12.007], [3.738, 6.014, 6.478], [5.057, 3.62, 8.23], [6.705, 3.742, 10.143], [7.717, 6.801, 5.999], [5.443, 2.107, 6.137], [2.614, 6.814, 5.646], [1.752, 9.341, 6.112], [2.014, 7.154, 10.315], [5.653, 4.68, 9.293], [9.348, 0.839, 7.455], [1.266, 7.563, 7.838], [7.236, 8.125, 10.755], [9.539, 5.99, 7.443], [3.376, 6.123, 8.063], [3.887, 9.399, 14.451], [9.864, 4.58, 11.159], [9.103, 8.836, 6.585], [3.364, 0.417, 14.603], [0.207, 1.536, 9.573], [10.342, 3.314, 7.483], [9.618, 1.153, 12.081], [7.102, 3.55, 11.691], [9.23, 7.217, 6.399], [3.249, 1.877, 11.925], [4.937, 1.787, 17.138], [4.656, 5.263, 10.418], [9.287, 4.58, 9.634], [0.3, 1.775, 11.188], [4.172, 0.146, 9.441], [0.806, 7.279, 11.446], [7.262, 2.127, 12.34], [8.518, 4.318, 12.043], [0.255, 5.767, 11.738], [8.599, 8.067, 11.7], [7.96, 9.428, 8.679], [1.72, 1.323, 11.817], [7.236, 0.242, 10.916], [6.523, 4.466, 6.187], [3.907, 4.44, 6.05], [3.986, 0.092, 6.296], [6.863, 9.504, 9.959], [1.427, 7.761, 6.222], [8.323, 10.082, 7.253], [5.977, 4.372, 12.566], [4.065, 6.096, 12.869], [5.176, 6.732, 6.288], [1.083, 5.178, 8.874], [6.45, 5.825, 8.406], [5.37, 0.556, 8.435], [7.558, 1.707, 20.332], [1.572, 5.7, 16.23], [7.568, 4.26, 22.708], [7.495, 5.605, 18.859], [5.856, 9.558, 19.058], [9.325, 8.134, 20.792], [7.568, 8.041, 24.087], [0.573, 6.794, 22.505], [4.068, 4.266, 22.717], [5.819, 5.376, 22.991], [4.066, 8.044, 24.093], [2.393, 0.353, 20.911], [5.818, 0.132, 22.999], [0.568, 4.265, 22.717], [9.318, 1.495, 24.48], [5.839, 5.62, 20.873], [2.317, 1.5, 24.487], [4.068, 2.796, 24.111], [5.818, 1.497, 24.477], [0.369, 6.792, 20.325], [7.569, 6.981, 20.422], [2.291, 6.227, 20.675], [2.318, 9.192, 24.524], [2.318, 3.944, 24.53], [7.572, 0.408, 14.006], [6.445, 7.24, 14.92], [9.314, 3.94, 24.529], [0.571, 9.519, 22.707], [4.06, 1.547, 22.524], [5.836, 0.356, 20.777], [2.316, 6.75, 24.47], [8.57, 8.962, 16.169], [7.566, 1.542, 22.522], [9.272, 5.543, 20.811], [1.08, 8.395, 16.013], [4.006, 8.63, 19.032], [0.252, 5.538, 18.694], [0.229, 6.9, 16.935], [7.704, 0.354, 18.867], [4.056, 6.795, 22.507], [9.339, 9.567, 19.343], [0.57, 8.042, 24.092], [5.82, 9.188, 24.519], [2.318, 0.138, 23.005], [7.568, 9.515, 22.701], [0.318, 8.107, 18.718], [9.269, 0.39, 20.921], [4.066, 9.519, 22.707], [3.987, 1.609, 20.409], [0.568, 2.795, 24.112], [5.815, 4.372, 19.168], [9.319, 6.745, 24.459], [0.728, 1.576, 20.37], [9.318, 5.376, 22.991], [2.318, 5.382, 22.996], [4.175, 7.027, 20.266], [4.38, 5.759, 18.759], [5.821, 3.942, 24.53], [7.417, 3.095, 18.871], [2.372, 2.749, 20.0], [5.816, 6.748, 24.458], [0.57, 1.547, 22.524], [7.568, 2.793, 24.108], [7.676, 8.364, 18.883], [0.385, 0.31, 18.909], [9.317, 9.185, 24.517], [5.907, 8.147, 20.604], [9.104, 4.282, 18.863], [9.32, 0.132, 23.0], [5.559, 2.901, 20.529], [7.566, 6.788, 22.503], [7.615, 0.316, 15.96], [5.56, 8.218, 12.907], [1.262, 7.974, 12.794], [7.903, 5.337, 14.269], [9.592, 2.821, 20.148], [1.459, 2.231, 17.292], [4.588, 0.823, 18.49], [2.439, 4.403, 18.072], [2.205, 10.044, 17.473], [6.203, 9.501, 16.934], [7.223, 7.632, 16.601], [1.779, 0.575, 14.884], [2.68, 7.151, 14.574], [10.487, 9.605, 14.204], [3.982, 1.17, 15.976], [9.559, 3.584, 17.02], [8.902, 6.394, 16.245], [0.222, 2.478, 15.951], [9.57, 0.955, 16.076]]}, "structure_after_r2SCAN": {"cell_angstrom": [10.5, 10.5, 30.0], "elements": "O O Si Si Si Si O Si O O O Si O O O O O O O O Si Si Si Si O O O O O O O Si O O O O O O Si O Si O O O Si Si Si Si O O Si Si Si O O O Si O O O O O O Si Si Si O O O O O O Hf O O O Hf O Hf O O Hf Hf O Hf O O O O Hf O Hf Hf O O O O O O O O O O O O O O O O Hf O O Hf Hf O Hf O O O O Hf Hf Hf O Hf Hf Hf Hf O O O O O O Hf O O O O Hf Hf O O Hf Sr O Sr O O O Sr Sr O Te O Sr Sr O O O Te O", "tags": "010000111110011101010010010000100010011011011011111011111011000100110000112111222221222122211122112221212111111212222112121212211211222112112121111111111111111111", "positions_angstrom": [[1.488, 1.186, 7.269], [3.888, 1.306, 10.49], [5.208, 3.607, 6.613], [2.001, 6.512, 8.834], [0.108, 1.765, 7.964], [2.524, 10.424, 7.043], [0.287, 3.322, 11.431], [8.021, 0.552, 12.318], [3.443, 3.51, 11.922], [3.867, 1.266, 13.187], [6.37, 1.768, 16.348], [10.142, 4.735, 8.264], [2.964, 9.984, 8.562], [9.93, 7.946, 10.705], [5.14, 9.412, 10.085], [8.566, 9.403, 12.435], [0.076, 7.246, 5.47], [8.378, 6.848, 12.663], [6.92, 10.474, 6.482], [4.617, 3.255, 17.554], [5.449, 0.636, 6.816], [6.545, 5.991, 6.755], [4.447, 4.82, 11.972], [3.738, 6.014, 6.478], [5.057, 3.62, 8.23], [6.7, 3.723, 10.119], [7.717, 6.801, 5.999], [5.443, 2.107, 6.137], [2.614, 6.814, 5.646], [1.752, 9.341, 6.112], [2.016, 7.168, 10.303], [5.653, 4.68, 9.293], [9.348, 0.839, 7.455], [1.266, 7.563, 7.838], [7.192, 8.073, 10.701], [9.539, 5.99, 7.443], [3.376, 6.123, 8.063], [3.778, 9.403, 14.328], [9.836, 4.573, 11.159], [9.103, 8.836, 6.585], [3.283, 0.425, 14.479], [0.187, 1.546, 9.563], [10.342, 3.314, 7.483], [9.622, 1.046, 12.042], [7.084, 3.508, 11.663], [9.23, 7.217, 6.399], [3.219, 1.901, 11.862], [4.891, 1.77, 16.952], [4.649, 5.269, 10.398], [9.283, 4.571, 9.627], [0.274, 1.752, 11.174], [4.172, 0.146, 9.441], [0.769, 7.275, 11.388], [7.283, 2.086, 12.294], [8.48, 4.296, 12.021], [0.273, 5.749, 11.689], [8.569, 8.002, 11.628], [7.96, 9.428, 8.679], [1.712, 1.31, 11.757], [7.197, 0.208, 10.893], [6.523, 4.466, 6.187], [3.907, 4.44, 6.05], [3.986, 0.092, 6.296], [6.844, 9.473, 9.933], [1.427, 7.761, 6.222], [8.323, 10.082, 7.253], [5.928, 4.295, 12.531], [4.076, 6.096, 12.824], [5.176, 6.732, 6.288], [1.083, 5.178, 8.874], [6.45, 5.825, 8.406], [5.37, 0.556, 8.435], [7.576, 1.656, 20.056], [1.498, 5.643, 16.002], [7.573, 4.22, 22.443], [7.493, 5.564, 18.607], [5.831, 9.513, 18.846], [9.33, 8.093, 20.539], [7.574, 8.001, 23.822], [0.578, 6.755, 22.241], [4.073, 4.226, 22.453], [5.824, 5.337, 22.726], [4.072, 8.004, 23.828], [2.402, 0.32, 20.641], [5.824, 0.093, 22.735], [0.573, 4.225, 22.452], [9.323, 1.455, 24.215], [5.836, 5.583, 20.62], [2.322, 1.46, 24.222], [4.073, 2.756, 23.846], [5.824, 1.457, 24.212], [0.367, 6.741, 20.084], [7.571, 6.936, 20.169], [2.295, 6.158, 20.412], [2.324, 9.152, 24.259], [2.323, 3.905, 24.265], [7.615, 0.396, 13.975], [6.46, 7.321, 14.701], [9.32, 3.901, 24.264], [0.576, 9.479, 22.442], [4.066, 1.507, 22.259], [5.871, 0.318, 20.52], [2.322, 6.71, 24.206], [8.56, 8.948, 16.106], [7.572, 1.503, 22.257], [9.264, 5.499, 20.559], [1.048, 8.36, 15.85], [3.988, 8.597, 18.801], [0.235, 5.495, 18.453], [0.181, 6.851, 16.721], [7.737, 0.34, 18.538], [4.061, 6.755, 22.242], [9.354, 9.513, 19.079], [0.575, 8.002, 23.827], [5.825, 9.148, 24.254], [2.323, 0.098, 22.74], [7.573, 9.475, 22.436], [0.345, 8.057, 18.497], [9.256, 0.342, 20.647], [4.072, 9.48, 22.442], [3.983, 1.608, 20.17], [0.573, 2.756, 23.847], [5.817, 4.339, 18.937], [9.324, 6.705, 24.194], [0.739, 1.545, 20.097], [9.323, 5.336, 22.726], [2.323, 5.342, 22.731], [4.171, 6.986, 20.019], [4.405, 5.754, 18.5], [5.826, 3.902, 24.265], [7.404, 3.055, 18.624], [2.378, 2.742, 19.79], [5.822, 6.708, 24.193], [0.575, 1.507, 22.26], [7.573, 2.754, 23.843], [7.659, 8.332, 18.665], [0.402, 0.247, 18.673], [9.322, 9.146, 24.252], [5.896, 8.102, 20.368], [9.091, 4.233, 18.583], [9.325, 0.092, 22.735], [5.564, 2.874, 20.298], [7.572, 6.749, 22.238], [7.648, 0.331, 15.925], [5.451, 8.29, 12.757], [1.211, 8.006, 12.717], [7.802, 5.287, 14.192], [9.596, 2.773, 19.86], [1.411, 2.268, 17.166], [4.591, 0.794, 18.292], [2.433, 4.41, 17.869], [2.225, 9.942, 17.308], [6.154, 9.476, 16.737], [7.165, 7.637, 16.41], [1.696, 0.612, 14.749], [2.642, 7.135, 14.448], [10.418, 9.594, 14.104], [3.886, 1.157, 15.849], [9.526, 3.572, 16.737], [8.835, 6.385, 16.087], [0.258, 2.446, 15.751], [9.605, 0.948, 15.96]]}, "run_times": ["melt and quench of 2 cells with the learned potential PET-MAD, 64 runs (162 atoms): 2,706 to 5,179 s each on 4 vCPUs (AMD EPYC, Intel Xeon).", "r²SCAN relaxation, 128 runs (162 atoms): 121 to 1,333 s each on 16 vCPUs (AMD EPYC, Intel Xeon).", "HSE06 single point, 4 runs (162 atoms): 609 to 1,243 s each on 16 vCPUs (AMD EPYC, Intel Xeon)."]}